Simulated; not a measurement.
{"step": "Ni(CH2CHCH2)(Cp)* → Ni(CH2CHCH2)* + (Cp)*", "covered_by": "Si*, 15 in the cell, or 13.0 a nm²", "abbreviations": {"Cp": "cyclopentadienyl, C5H5"}, "face": "NiSi(111)", "about": "Part of a network of reactions for the thermal atomic layer deposition of NiSi on itself. The slab was cut from the crystal at rev-vdW-DF2's lattice (a = 5.156, b = 3.364, c = 5.600 Å), and is 8.2 Å thick, with its lowest 57% of atoms held and Ni and Si outermost. In rev-vdW-DF2 it had the lowest surface energy, by only 1 to 3%, of 39 endings of 9 low-index faces that aren't polar, each in its smallest cell, at chemical potentials midway between those of the film's equilibria with its two neighbouring solids. In rev-vdW-DF2's tests of this slab with Cl, CO and an adatom, a finer k-mesh than the energies' moved an energy of adsorption by up to 0.01 eV (0.8%), a wider cell (where the site was the same) by 0.009 eV (0.7%), and more held layers by 0.03 eV (2.3%), where the percentages are of those energies' mean size.", "method": "Plane-wave PAW DFT in our DFT code. rev-vdW-DF2 made the structures and vibrations, from starts that learned potentials proposed, and r²SCAN+rVV10, optB88-vdW and RPBE are single points on those structures. optB88-vdW is close kin to rev-vdW-DF2, so their agreement shows little. RPBE has no dispersion, so it binds large fragments too weakly, to the slab and to each other. A star marks what is adsorbed. Energies are electronic, with no zero-point energy unless they say so. PET-MAD ran with D3 dispersion. The slab is Ni42Si48, with its lowest 51 atoms held, in a cell of 1.16 nm² by 30 Å, with a dipole correction. Its k-mesh is 2×2 shifted for structures and 3×3 shifted for energies, which are extrapolated from a Gaussian smearing of 0.2 eV. Each energy had a search for lower electronic states. rev-vdW-DF2's also tested for a magnet, and the other methods have spin only where it found one. In a bond or a structure the slab's atoms are marked (s) and the layer's (l), and z is from the slab's highest atom under the layer alone. Atoms count as bonded within 1.22 times the sum of their covalent radii plus 0.1 Å, and hollows of different stacking aren't told apart. Wavenumbers are with the slab held still, so by the reduced mass the stretch of a bond to one of its atoms is too low, by up to about half where that atom is much the lighter. The layer is held still too, so the stretch of a heavy atom's bond to one of its light atoms can be several times too low. The layer serves as the surface. Its atoms stay near their places in the lowest arrangement found in which all touch the slab, and none of the slab's moves by over about 1.8 Å. Each energy is taken against that layer alone. Whatever the equation names is added to the whole layer. Whether such a layer would form, or last at a process's temperature, isn't tested here. Each reactant and product is at its lowest found, in a cell of its own with the whole layer. But Ni(CH2CHCH2)(Cp)* was sought by landing the free molecule, so a lower form may lie behind a barrier. A path may pass through such a form, and the values still count from the given one.", "the_layer_alone_in_rev-vdW-DF2": {"copies_by_their_bonds": {"Si to 2 Si": 6, "Si to 2 Ni and 1 Si": 3, "Si to 1 Ni and 2 Si": 3, "Si to 1 Ni and 1 Si": 3}, "contacts_of_bonding_length_between_copies": {"Si–Si": 21}}, "search": "The learned potential PET-MAD began 32 scans, and refined the lowest. DFT tried 2 of its lowest paths, and a lower one may exist. Moves between sites are taken to be faster than the step.", "known_errors": ["Against 15 barriers of small molecules on Ru, Rh, Ir and NiAl, derived from measurements (three are those of functionals that match molecular beams, one of them RPBE), the mean absolute error was 0.41 eV (46% of the mean size) in rev-vdW-DF2, 0.50 (55%) in r²SCAN+rVV10, 0.35 (39%) in optB88-vdW and 0.16 (18%) in RPBE. On average rev-vdW-DF2 put the 7 from the gas 0.56 eV (77%) too low, the 5 splittings on the surface 0.29 eV (31%) too low and the 3 recombinations 0.28 eV (22%) too high. In rev-vdW-DF2, 29 differences between them of over 0.2 eV (0.87 on average) were 58% off, and 86% had the right sign. So rev-vdW-DF2 missed our pass mark (0.2 eV and 25%, with differences under 50% off and 85% right in sign). RPBE met it. Trends between faces are barely tested. No measured case had a halogen, a precursor or a large ligand, or was on Mo or a silicide.", "In all 26 whole reactions that were checked against tabulated enthalpies (of metal halides, carbonyls and RuO₄), all four methods put the way from the gaseous precursor to the film too far uphill, by a mean 1.6 to 1.9 eV a molecule (47% to 57% of the mean size). Their spread doesn't show this error, and how it's shared among the steps is unknown.", "That check is of clean faces. Among spectators only two values were checked, water's binding among O on Ru and CO's barrier to burning among O on Rh (with 0.44 of a layer, against the measured 0.5), and the mean absolute error was 0.18 eV (20% of the mean size) in rev-vdW-DF2, 0.33 (37%) in r²SCAN+rVV10, 0.18 (21%) in optB88-vdW and 0.27 (30%) in RPBE. These are too few for a pass.", "A lower arrangement may exist. A fragment that is no step's reactant has seldom had such a start.", "Of 161 random states and tops on covered faces, a search twice as long from another seed found one lower by over 0.1 eV for 29 (18%), by 1.12 eV at most, and only a higher one for 25. It found one for 1 of the 2 that had none.", "In 14 random cases with no spin in the narrower cells, VASP's r²SCAN+rVV10 gave the saddles' heights over their two ends within 0.008 eV of this program's on average (1.0% of their mean size), and 0.04 eV at worst."], "outcome": "The top is a saddle that was converged on DFT's forces, with a negative curvature along its mode. DFT relaxations from its two sides gave the structures before and after it. Those could stop at 0.05 eV/Å, so either may be a shelf and no true minimum. It's the highest point of a path of several stages, not all of which DFT followed. The reactants are still whole on both sides of this saddle, so it only changes how they're bound. ", "top_above_the_reactants_eV": {"covered": {"rev-vdW-DF2": 0.79, "r²SCAN+rVV10": 0.93, "optB88-vdW": 0.72, "RPBE": 0.83, "range": "0.21 eV, 26% of their mean size (0.21 eV without RPBE)"}, "clean": {"rev-vdW-DF2": 0.38, "r²SCAN+rVV10": 0.4, "optB88-vdW": 0.41, "RPBE": 0.43}}, "top_above_the_free_molecule_eV": {"covered": {"rev-vdW-DF2": 0.14, "r²SCAN+rVV10": 0.33, "optB88-vdW": -0.04, "RPBE": 1.18, "range": "1.22 eV, 289% of their mean size (0.37 eV without RPBE)", "signs": "differ"}, "clean": {"rev-vdW-DF2": -1.54, "r²SCAN+rVV10": -1.75, "optB88-vdW": -1.63, "RPBE": -0.14}}, "top_above_the_products_eV": {"covered": {"rev-vdW-DF2": 2.93, "r²SCAN+rVV10": 3.13, "optB88-vdW": 2.82, "RPBE": 2.38, "range": "0.75 eV, 27% of their mean size (0.31 eV without RPBE)"}, "clean": {"rev-vdW-DF2": 2.71, "r²SCAN+rVV10": 2.97, "optB88-vdW": 2.6, "RPBE": 2.39}}, "reaction_energy_eV": {"covered": {"rev-vdW-DF2": -2.14, "r²SCAN+rVV10": -2.21, "optB88-vdW": -2.1, "RPBE": -1.55, "range": "0.66 eV, 33% of their mean size (0.11 eV without RPBE)", "signs": "agree"}, "clean": {"rev-vdW-DF2": -2.33, "r²SCAN+rVV10": -2.57, "optB88-vdW": -2.19, "RPBE": -1.96}}, "rise_of_the_top_from_the_clean_face_eV": {"rev-vdW-DF2": 1.68, "r²SCAN+rVV10": 2.07, "optB88-vdW": 1.58, "RPBE": 1.32, "range": "0.75 eV, 45% of their mean size (0.49 eV without RPBE)", "signs": "agree"}, "rates": {"about": "By transition-state theory, at kT/h over the highest in free energy of the top and the two sides, with no tunnelling, diffusion or count of equivalent paths. Where two fragments meet, a constant is per site, and is to be multiplied by both coverages. The adsorbate's atoms vibrate harmonically on a rigid slab, with imaginary modes and those under 50 cm⁻¹ raised to that, which understates the entropy of what is loosely bound. They leave out the layer's own vibrations and the entropy of its arrangements.", "°C": [200, 300, 400], "forward": {"rev-vdW-DF2_zero_point_change_to_the_top_eV": -0.05, "rev-vdW-DF2_prefactor_over_the_top_at_300_°C_per_s": "3.2e+13", "log10_rate_constant_per_s": {"rev-vdW-DF2": [5.5, 7.0, 8.0], "r²SCAN+rVV10": [4.1, 5.8, 7.0], "optB88-vdW": [6.3, 7.6, 8.5], "RPBE": [5.1, 6.6, 7.7], "range": [2.2, 1.8, 1.5], "range_without_RPBE": [2.2, 1.8, 1.5]}}, "backward": {"rev-vdW-DF2_zero_point_change_to_the_top_eV": -0.07, "rev-vdW-DF2_prefactor_over_the_top_at_300_°C_per_s": "4.5e+14", "log10_rate_constant_per_s": {"rev-vdW-DF2": [-16.0, -10.5, -6.7], "r²SCAN+rVV10": [-18.1, -12.3, -8.2], "optB88-vdW": [-14.8, -9.6, -5.9], "RPBE": [-10.1, -5.7, -2.6], "range": [8.0, 6.6, 5.6], "range_without_RPBE": [3.3, 2.7, 2.3]}}, "from_the_gas": {"about": "Of an ideal gas that is trapped at every collision, and then either leaves or takes this step, on 15 sites a nm².", "collisions_per_site_and_s_at_10_Pa": [6300.0, 5700.0, 5300.0], "log10_chance_per_collision": {"rev-vdW-DF2": [-6.2, -5.8, -5.5], "r²SCAN+rVV10": [-8.2, -7.5, -6.9], "optB88-vdW": [-4.2, -4.2, -4.2], "RPBE": [-17.3, -15.0, -13.3], "range": [13.1, 10.8, 9.1], "range_without_RPBE": [4.0, 3.3, 2.7]}}}, "in_rev-vdW-DF2": {"apart": {"Ni(CH2CHCH2)(Cp)*": "C to 1 Si (×2)", "Ni(CH2CHCH2)*": "Ni to 1 Ni and 5 Si; C to 1 Si", "(Cp)*": "C to 1 Si (×3)"}, "along_the_path": {"before": {"eV_against_the_top_on_the_structures_mesh": -0.63, "parting_Ni1–C14_Å": 2.07, "bonded": "no bond to the slab"}, "top": {"eV_against_the_top_on_the_structures_mesh": 0.0, "parting_Ni1–C14_Å": 1.99, "bonded": "C to 1 Si"}, "after": {"eV_against_the_top_on_the_structures_mesh": -0.81, "parting_Ni1–C14_Å": 2.01, "bonded": "Ni to 1 Si; C to 1 Si"}}, "at_the_top": {"bonds_to_the_slab_Å": {"C12–Si(l)": [1.96]}, "own_bonds_Å": {"Ni1–C2": 2.04, "Ni1–C5": 1.94, "C2–C5": 1.42, "Ni1–C7": 2.02, "C5–C7": 1.42, "C10–C12": 1.49, "Ni1–C14": 1.99, "C12–C14": 1.5, "Ni1–C16": 2.05, "C14–C16": 1.42, "C10–C18": 1.36, "C16–C18": 1.46}, "bader_charge_e": -0.54, "bader_charges_e": {"Ni1": 0.47, "C2": -0.15, "C5": -0.09, "C7": -0.13, "C10": -0.05, "C12": -0.57, "C14": -0.17, "C16": -0.12, "C18": -0.04}, "work_function_eV": {"the_layer_alone": 4.43, "with_it": 3.96}, "wavenumbers_cm-1": "62i 25 48 58 70 75 89 118 151 195 299 337 351 386 428 512 582 618 649 700 706 728 779 800 834 846 867 896 896 902 938 977 983 1004 1013 1053 1087 1161 1186 1199 1247 1345 1355 1373 1446 1468 1496 2791 3009 3020 3030 3060 3097 3098 3103 3109 3122", "structure_Å": "Ni1 0.00 0.00 5.38; C2 1.94 0.61 5.16; H3 2.50 -0.32 5.30; H4 2.25 1.23 4.32; C5 1.25 1.22 6.24; H6 0.97 2.27 6.17; C7 0.68 0.40 7.25; H8 0.00 0.84 7.98; H9 1.17 -0.54 7.55; C10 -2.99 0.44 4.72; H11 -3.69 1.26 4.59; C12 -2.12 -0.08 3.63; H13 -1.55 0.76 3.16; C14 -1.25 -1.11 4.31; H15 -0.75 -1.92 3.78; C16 -1.65 -1.19 5.67; H17 -1.43 -2.01 6.35; C18 -2.70 -0.20 5.89; H19 -3.16 0.01 6.86; Si(l) -2.99 -0.71 1.99"}}, "notes": ["Ni(CH2CHCH2)(Cp)* is bound differently on the clean face (Ni to 1 Si; C to 1 Si), so the two faces' values are of unlike states.", "Ni(CH2CHCH2)(Cp)* is taken as it lands from the gas, with no full bond from its Ni to the slab. A form with one may be much lower, and may be the one in which it lands on another face.", "On the clean face, the reactants are still whole on both sides of the saddle, so it only changes how they're bound.", "The two faces' tops are bound in unlike ways, so their difference includes a change of path.", "In RPBE the reactant lies above the free molecule at this structure, so barriers and rates from that state mean little there."], "run_times": ["a search for a fragment's layers with the learned potential PET-MAD (111 atoms): 1,681 s on 16 vCPUs (AMD EPYC).", "anneals by molecular dynamics, and relaxations with a learned potential, and not DFT (105 atoms): 44 s on one shared H100.", "relaxations with a learned potential, and not DFT (105 atoms): 4 s on one shared H100.", "rev-vdW-DF2 relaxation of a slab in our DFT code, 4 runs (105 atoms): 53 to 165 s each on 16 vCPUs (AMD EPYC, Intel Xeon).", "rev-vdW-DF2 single point on a slab in our DFT code, with a search for lower electronic states, 4 runs (105 to 124 atoms): 61 to 801 s each on 16 vCPUs (AMD EPYC, Intel Xeon).", "a search for a fragment's poses with the learned potential PET-MAD (124 atoms): 1,286 s on 16 vCPUs (Intel Xeon).", "a search for a step's saddles with the learned potential PET-MAD (124 atoms): 4,888 s on 16 vCPUs (Intel Xeon).", "rev-vdW-DF2 search for a saddle and its ends in our DFT code, with the learned potential PET-MAD choosing the steps (124 atoms): 8,019 s on 16 vCPUs (AMD EPYC).", "r²SCAN+rVV10 single point on a slab in our DFT code, with a search for lower electronic states, 2 runs (105 to 124 atoms): 195 to 622 s each on 16 vCPUs (AMD EPYC, Intel Xeon).", "optB88-vdW single point on a slab in our DFT code, with a search for lower electronic states, 2 runs (105 to 124 atoms): 60 to 79 s each on 16 vCPUs (AMD EPYC, Intel Xeon).", "RPBE single point on a slab in our DFT code, with a search for lower electronic states, 2 runs (105 to 124 atoms): 57 to 100 s each on 16 vCPUs (AMD EPYC, Intel Xeon).", "rev-vdW-DF2 force constants of an adsorbate by finite differences in our DFT code, 4 runs (124 atoms): 457 to 2,435 s each on 16 vCPUs (AMD EPYC, Intel Xeon)."]}